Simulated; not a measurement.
{"formula": "SrCeEuNbO6", "space_group": "P-1", "property": "Bader charges", "method": {"name": "r²SCAN+U (U = 1 eV on Ce), with Bader's analysis of the density", "program": "our DFT code", "known_error": "In our tests on over 100 crystals, our DFT code's and VASP's mean charges of an element differed by 0.01 e in the median, and by about 0.3 e at most, in perchlorates, where our DFT code's match a calculation with all the electrons."}, "notes": ["A Bader charge is not an oxidation state: in a salt it's usually smaller, and in an alloy it also counts how the atoms share the space.", "Our own script averages the atoms' charges, and gives any maximum of the density on a bond between two like atoms of a non-metal or metalloid to those atoms.", "The remaining notes are on the crystal's structure and ground state.", "r²SCAN can make the volume of a compound of divalent Eu 5% too small.", "r²SCAN puts europium's filled 4f states too high, so the real gap may be much wider than r²SCAN's.", "r²SCAN+U can choose the wrong magnetic order, or give one to a crystal that really has none."], "caution": "The crystal's structure or ground state is in some doubt; see the notes after the results.", "values": {"mean_charges_e": {"Sr": 1.61, "Ce": 2.06, "Eu": 1.65, "Nb": 2.83, "O": -1.36}, "mean_basin_volumes_Å3": {"Sr": 16.6, "Ce": 17.4, "Eu": 17.9, "Nb": 9.1, "O": 14.4}}, "structure": {"cell": {"a": 5.843, "b": 6.033, "c": 8.361, "alpha": 89.8, "beta": 89.61, "gamma": 90}, "sites": [["Sr", "2i", 0.0125, 0.5491, 0.2476], ["Ce", "1a", 0, 0, 0], ["Ce", "1h", 0.5, 0.5, 0.5], ["Eu", "2i", 0.4824, 0.0519, 0.2507], ["Nb", "1b", 0, 0, 0.5], ["Nb", "1e", 0.5, 0.5, 0], ["O", "2i", 0.1099, 0.0376, 0.7263], ["O", "2i", 0.1805, 0.272, 0.4381], ["O", "2i", 0.2225, 0.3166, 0.0483], ["O", "2i", 0.2745, 0.8152, 0.4458], ["O", "2i", 0.3237, 0.7763, 0.0616], ["O", "2i", 0.4001, 0.5448, 0.7729]], "relaxed_in": "r²SCAN+U (U = 1 eV on Ce)", "starting_structure": "a calculated one from the Alexandria database"}, "ground_state": {"method": "r²SCAN+U", "program": "our DFT code", "energy_above_hull_meV_per_atom": 14, "magnetic_order": "ferromagnetic", "kind_of_order_is_decided_in_this_method": false}, "notes_on_the_results": {"notes": ["The remaining notes are on the crystal's structure and ground state.", "Three compounds that might be among its lowest competing phases, Ce₁₃Eu₃O₂₄ (structure by analogy, space group C2, with 40 atoms in its primitive cell), Ce₁₅EuO₂₄ (structure by analogy, space group C2, with 40 atoms in its primitive cell) and Ce₇EuO₁₂ (structure by analogy, space group I2_12_12_1, with 40 atoms in its primitive cell), went uncalculated, so the energy above the hull may be too low.", "The magnetic order is undecided, since the lowest states are too close to rank with confidence."]}, "run_times": {"this_property": ["Our DFT code, r²SCAN+U single point with Bader charges (20 atoms, 192 k-points, spin-polarised): 3.8 min on 16 vCPUs (AMD EPYC)."]}}